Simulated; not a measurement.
{"formula": "ErB2C2", "space_group": "P4/mbm", "property": "Seebeck coefficient against doping and temperature", "of": {"carriers": "holes"}, "method": {"name": "Boltzmann equation at a constant relaxation time, on HSE06's bands without spin–orbit coupling, as our own script fitted them to its levels and r²SCAN's", "program": "Our DFT code and BoltzTraP2 26.3.1", "known_error": "In our tests on five undoped semimetals at 300 K, it had the wrong sign in two, and missed the measured coefficients by 8 to 79 μV/K, while it gave another, Fe₂VAl, a false gap of about 1 eV. In later tests with our DFT code on ScAs and WSi₂, whose bands overlap by over 1 eV, it had the right signs, and missed their small coefficients by up to 7 μV/K. Our only test on a doped crystal whose bands overlap by over 0.1 eV in r²SCAN was Cu₃SbSe₄, which is really a semiconductor, and there it missed measured coefficients by up to 370 μV/K. Those tests were with spin–orbit coupling."}, "notes": ["Each mass is that of one parabolic band with as many holes and the same conductivity or Seebeck coefficient. Those are of the holes alone, and count the undoped crystal's own among them. The Seebeck mass is null where no such band was found.", "The values without an axis are for grains of all orientations side by side.", "While one sign of carrier conducts, the coefficient depends on how the relaxation time changes with energy, and not on its length. The second set of values has scattering in proportion to the density of states, which in doped crystals missed measurements by more, nearly always falling short, and sometimes had the wrong sign. Among undoped semimetals it had the measured sign in CoSi, NbP, NbAs, TaAs and ScAs, but on r²SCAN's bands not in Fe₂VAl.", "Doping only moves the Fermi level in the static crystal's bands, which is crude at 10²¹ per cm³. Phonon drag and polarons are left out, and whether the crystal can be so doped or so heated isn't calculated.", "The remaining notes are on the crystal's structure and ground state.", "Er is calculated as trivalent, with its 4f electrons held in the core, so their moment and levels are left out. Its PAW file is pslibrary's, regenerated with an added f projector that was set by agreement with VASP."], "caution": "Some of these results are doubtful; see the notes after them.", "values": {"net_doping_per_cm3": [1e+18, 1e+19, 1e+20, 1e+21], "seebeck_coefficient_microvolt_per_K": {"300 K": [-5, -5, -5, -6], "600 K": [-9, -9, -9, -10], "900 K": [-12, -12, -12, -12]}, "seebeck_coefficient_with_scattering_by_density_of_states_microvolt_per_K": {"300 K": [-3, -3, -3, 1], "600 K": [-3, -3, -2, 3], "900 K": [-1, -1, -1, 4]}, "seebeck_coefficient_by_axis_microvolt_per_K": {"a": {"300 K": [-1, -1, -1, -1], "600 K": [-3, -3, -3, -3], "900 K": [-4, -4, -4, -5]}, "c": {"300 K": [-12, -12, -12, -16], "600 K": [-22, -22, -22, -25], "900 K": [-27, -27, -28, -28]}}, "conductivity_over_relaxation_time_1e18_per_ohm_m_s": {"300 K": [640, 640, 640, 610], "600 K": [630, 630, 630, 610], "900 K": [630, 630, 630, 610]}, "conductivity_over_relaxation_time_by_axis_1e18_per_ohm_m_s": {"a": {"300 K": [640, 640, 640, 630], "600 K": [640, 640, 640, 630], "900 K": [640, 640, 630, 630]}, "c": {"300 K": [640, 640, 630, 560], "600 K": [630, 630, 620, 560], "900 K": [620, 620, 620, 560]}}, "undoped_seebeck_coefficient_microvolt_per_K": {"300 K": -5, "600 K": -9, "900 K": -12}, "undoped_seebeck_coefficient_with_scattering_by_density_of_states_microvolt_per_K": {"300 K": -3, "600 K": -3, "900 K": -1}, "undoped_seebeck_coefficient_by_axis_microvolt_per_K": {"a": {"300 K": -1, "600 K": -3, "900 K": -4}, "c": {"300 K": -12, "600 K": -22, "900 K": -27}}, "undoped_conductivity_over_relaxation_time_1e18_per_ohm_m_s": {"300 K": 640, "600 K": 630, "900 K": 630}, "undoped_conductivity_over_relaxation_time_by_axis_1e18_per_ohm_m_s": {"a": {"300 K": 640, "600 K": 640, "900 K": 640}, "c": {"300 K": 640, "600 K": 630, "900 K": 620}}, "undoped_carriers_of_each_sign_per_cm3": {"300 K": 3.6e+21, "600 K": 3.7e+21, "900 K": 3.7e+21}, "fermi_level_below_the_valence_band_top_eV": {"300 K": [0.94, 0.95, 0.95, 1.01], "600 K": [0.95, 0.95, 0.95, 1.01], "900 K": [0.95, 0.95, 0.95, 1.02]}, "conductivity_mass_in_electron_masses": {"300 K": [0.37, 0.37, 0.37, 0.41], "600 K": [0.38, 0.38, 0.38, 0.41], "900 K": [0.38, 0.38, 0.39, 0.42]}, "seebeck_mass_in_electron_masses": {"300 K": [0.37, 0.37, 0.37, null], "600 K": [0.35, 0.35, 0.35, 0.3], "900 K": [0.37, 0.37, 0.37, 0.34]}, "overlap_of_these_bands_eV": 2.77}, "structure": {"cell": {"a": 5.317, "c": 3.503}, "sites": [["Er", "2a", 0, 0, 0], ["B", "4h", 0.136, 0.636, 0.5], ["C", "4h", 0.3375, 0.8375, 0.5]], "relaxed_in": "r²SCAN", "starting_structure": "a measured one from the Crystallography Open Database"}, "ground_state": {"method": "r²SCAN", "program": "our DFT code", "energy_above_hull_meV_per_atom": 0, "magnetic_order_without_4f_moments": "none"}, "notes_on_the_results": {"notes": ["The bands are r²SCAN's, corrected by a fit to HSE06's own levels at 64 k-points. Near the edges the fit misses a point that is left out of it by about 1 meV, on average.", "The bands have an overlap of 2.77 eV, against an overlap of 2.48 eV in r²SCAN. A narrow gap or an overlap can change much with the method, and these results with it. The 4f electrons of Er are held in the core. That leaves out their moments, which would scatter the carriers, and their levels, which may lie in the gap and trap them.", "Within 0.3 eV of their top, the valence bands have maxima at a point near k = (0.5, 0, 0.12) (4 valleys) and at a point near k = (0.5, 0.5, 0.24) (2 valleys, 0.02 eV lower). Here k is in the reciprocal axes of the conventional cell. Valleys with a barrier of under 15 meV between them count as one.", "These bands leave out spin–orbit coupling, which our DFT code can't give with the PAW files that we made to hold 4f in the core. It would change the coefficient wherever it splits or moves a band's edge. In VASP's r²SCAN, the bands have an overlap of 2.47 eV with it, and an overlap of 2.42 eV without.", "BoltzTraP2 interpolated the bands from 781 k-points that symmetry leaves distinct, and misses further points in and around the overlap by about 11 meV.", "If the real crystal has a gap, even HSE06 may leave it too narrow or closed, since the structure was relaxed without one, which can move the bonds that set it.", "The undoped crystal's own electrons and holes change the coefficient by 10 μV/K or more up to 10²¹ per cm³ at 300 K, up to 10²¹ at 600 K and up to 10²¹ at 900 K, and the second set's often at heavier doping and lower temperature too. Those values, of which some even have their sign reversed, hang on the overlap, and on giving electrons and holes the same relaxation time.", "The undoped values hang on the overlap, and the coefficient above all on the assumption that electrons and holes have the same relaxation time.", "No doping that was calculated gives the coefficient the carriers' own sign, so they have no power factor."]}, "run_times": {"this_property": ["Our DFT code, r²SCAN single point with band energies, 3 runs (10 atoms, 504 k-points): from 5 s (bands at 16 k-points) to 15 s (bands at 27 k-points) on 4 vCPUs, summing to 35 s.", "Our DFT code, r²SCAN single point with band energies, 3 runs (10 atoms, 504 k-points): from 4 s (bands at 256 k-points) to 7 s (bands at 257 k-points) on 16 vCPUs, summing to 18 s.", "Gaussian-process model of a hybrid's correction to the bands, 3 runs: 1 to 2 s each on 4 vCPUs, summing to 5 s.", "Our DFT code, HSE06 single point with band energies, 2 runs (10 atoms, 64 k-points, light settings): 90 s (bands at 20 k-points) and 1.7 min (bands at 28 k-points) on 16 vCPUs (Intel Xeon).", "BoltzTraP2, band interpolation and Boltzmann transport (10 atoms, 9 bands, 781 irreducible k-points): 35 s on 4 vCPUs (AMD EPYC).", "BoltzTraP2, band interpolation and search for valleys (10 atoms, 9 bands, 781 irreducible k-points): 31 s on 4 vCPUs (AMD EPYC).", "Together these used 63 vCPU-minutes."]}}